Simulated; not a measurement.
{"formula": "InPO4", "space_group": "Pnma", "property": "lattice thermal conductivity", "of": {"temperature_K": 300}, "method": {"name": "the phonons' Boltzmann equation with three-phonon, four-phonon and isotope scattering, and wave-like tunnelling between branches, on forces from r²SCAN", "program": "The DFT code, phono3py 4.13 and FourPhonon 1.3, with our own scripts for the force constants", "known_error": "In our test of r²SCAN near 300 K on 44 crystals that are bonded in three dimensions, it lay typically 13% above single crystals' measured values and 50% above polycrystals', and one in ten was off by a factor of 2."}, "notes": ["The crystal is taken as perfectly ordered, and any mixing of its elements on one kind of site, as in a solid solution, would usually lower the conductivity, and greatly if their masses differ widely.", "The conductivity is a mean over directions, for the perfect lattice as it is at 0 K, whether or not that survives to this temperature.", "The force constants were fitted to the forces in 58 randomly displaced supercells, with Born charges found by perturbation theory with r²SCAN.", "The strongest bonds set the cubic forces' share, which says little of a loosely held atom.", "The carriers' medians are weighted by the heat that each mode carries, and that of the free path needn't be the product of the other two. These medians follow whichever modes still carry the heat, so more scattering can raise them.", "Branches are counted from the lowest at each wavevector.", "The phonons' mesh has 225 wavevectors, and a listed mode's share of the heat is that of all its equivalent wavevectors together. The modes nearest Γ also stand for the longer waves that the mesh misses, so their shares, and those of the lowest frequencies, depend on the mesh.", "Tunnelling between branches is in the conductivity, and is left out of the shares of the heat and of the medians.", "The grains' walls are taken to scatter every phonon. The values by axis within one grain have the bulk crystal's tunnelling.", "An element's sites are numbered in the order in which the structure lists them.", "Wavevectors q are in the reciprocal axes of the conventional cell.", "The remaining notes are on the crystal's structure and ground state.", "A real form can lie above another if it is made at high pressure or temperature. DFT can also misrank two forms, as r²SCAN puts rutile above anatase, and hcp Co above bcc.", "The gap in r²SCAN is typically 20 to 30% too narrow, by our tests."], "structure": {"cell": {"a": 8.926, "b": 6.923, "c": 4.829}, "sites": [["In", "4a", 0, 0, 0], ["P", "4c", 0.1774, 0.25, 0.4822], ["O", "4c", 0.1219, 0.25, 0.7877], ["O", "4c", 0.3527, 0.25, 0.4611], ["O", "8d", 0.1256, 0.0639, 0.3459]], "relaxed_in": "r²SCAN", "starting_structure": "a calculated one from the Materials Project"}, "values": {"conductivity_W_per_m_K": 4.2, "conductivity_by_axis_W_per_m_K": {"a": 4.6, "b": 4.1, "c": 3.9}, "isotopically_pure_conductivity_W_per_m_K": 4.2, "conductivity_in_100_nm_grains_W_per_m_K": 2.9, "conductivity_by_axis_within_one_100_nm_grain_W_per_m_K": {"a": 3.0, "b": 3.1, "c": 2.5}, "frequency_below_which_heat_is_carried_in_100_nm_grains_cm-1": {"50%": 80, "90%": 225}, "percent_of_heat_by_the_lowest_three_branches_in_100_nm_grains": 46, "lattice_thermal_diffusivity_mm2_per_s": 1.9, "isochoric_heat_capacity_MJ_per_m3_K": 2.21, "heat_carriers": {"median_free_path_nm": 33, "median_speed_km_per_s": 3.0, "median_lifetime_ps": 11, "percent_of_heat_capacity_that_carries_half_the_heat": 0.59}, "frequency_below_which_heat_is_carried_cm-1": {"50%": 55, "90%": 183}, "percent_of_heat_by_frequency_cm-1": {"0 to 50": 41, "50 to 100": 32, "100 to 150": 14, "150 to 200": 5, "200 to 250": 3, "250 to 300": 2, "over 300": 3}, "percent_of_heat_by_branch": {"1": 26, "2": 19, "3": 16, "4": 3, "5": 3, "6": 5, "7 to 72": 27}, "modes_that_carry_the_most_heat": [{"branch": 3, "at": "q = (1/5, 0, 0)", "equivalent_wavevectors": 2, "frequency_cm-1": 52, "speed_km_per_s": 6.7, "lifetime_ps": 27, "percent_of_heat": 6.1}, {"branch": 1, "at": "q = (0, 0, 1/9)", "equivalent_wavevectors": 2, "frequency_cm-1": 25, "speed_km_per_s": 3.2, "lifetime_ps": 95, "percent_of_heat": 5.2}, {"branch": 1, "at": "q = (1/5, 0, 1/9)", "equivalent_wavevectors": 4, "frequency_cm-1": 33, "speed_km_per_s": 3.0, "lifetime_ps": 52, "percent_of_heat": 4.4}, {"branch": 3, "at": "q = (0, 0, 1/9)", "equivalent_wavevectors": 2, "frequency_cm-1": 41, "speed_km_per_s": 5.2, "lifetime_ps": 28, "percent_of_heat": 4.1}, {"branch": 1, "at": "q = (1/5, 0, 0)", "equivalent_wavevectors": 2, "frequency_cm-1": 24, "speed_km_per_s": 2.9, "lifetime_ps": 88, "percent_of_heat": 3.8}, {"branch": 2, "at": "q = (1/5, 1/5, 0)", "equivalent_wavevectors": 4, "frequency_cm-1": 42, "speed_km_per_s": 3.2, "lifetime_ps": 33, "percent_of_heat": 3.7}, {"branch": 2, "at": "q = (1/5, 1/5, 1/9)", "equivalent_wavevectors": 8, "frequency_cm-1": 48, "speed_km_per_s": 3.0, "lifetime_ps": 18, "percent_of_heat": 3.0}, {"branch": 3, "at": "q = (0, 1/5, 0)", "equivalent_wavevectors": 2, "frequency_cm-1": 58, "speed_km_per_s": 5.6, "lifetime_ps": 13, "percent_of_heat": 2.8}], "heat_capacity_weighted_anharmonic_linewidth_percent_of_frequency": 2.6, "cubic_forces_at_classical_thermal_displacements_percent_of_harmonic": 13, "four_phonon_percent_of_heat_carrying_phonons_scattering": 11, "tunnelling_percent_of_conductivity": 8}, "ground_state": {"method": "r²SCAN", "program": "dft", "energy_above_hull_meV_per_atom": 6, "magnetic_order": "none"}, "notes_on_the_results": {"notes": ["The conductivity would be 15% higher without four-phonon scattering, and 1% higher in the relaxation-time approximation.", "Our own correction for the longest sound waves, which phono3py's mesh samples poorly, gives 17% of the conductivity.", "Tunnelling isn't calculated again for the mean values without four-phonon scattering, with one isotope of each element and in grains, but is held at 0.32 W/(m K).", "By the fitted force constants, the lowest optical mode at Γ is 62 cm⁻¹, moving the atoms mostly along c, with 51% of its kinetic energy on In, 36% on O (24% on O3 and 12% on O1) and 13% on P; and the lowest mode of the waves that double the cell, at q = (1/2, 0, 0), is 49 cm⁻¹, moving the atoms mostly along c, with 53% of its kinetic energy on In, 33% on O (21% on O3 and 10% on O1) and 14% on P.", "A separate calculation of its harmonic spectrum, by frozen waves, found no imaginary mode at its own wavevectors.", "The remaining notes are on the crystal's structure and ground state.", "The crystal lies 6 meV per atom above another structure of this formula, a measured one (COD 2310636) in space group Cmcm."]}, "run_times": {"this_property": ["Drawing of randomly displaced supercells: 3 s on 4 vCPUs (AMD EPYC).", "r²SCAN single point, 62 runs: from 7 s (72 atoms, 4 k-points) to 27 s (120 atoms, 6 k-points) on 16 vCPUs (AMD EPYC), summing to 14 min.", "r²SCAN DFPT permittivity and Born charges with their ground state (24 atoms, 36 k-points, further k-points of its own for the field's response): 22 s on 16 vCPUs (AMD EPYC).", "phono3py and FourPhonon, phonon Boltzmann transport with three-phonon scattering and randomly sampled four-phonon processes, after a fit of force constants to given forces (24 atoms, 225 three-phonon q-points): 3.8 min on 16 vCPUs (AMD EPYC).", "Together these used 4.8 vCPU-hours."]}}